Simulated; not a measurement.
{"formula": "Sc4CoAg", "space_group": "F-43m", "property": "a calculation that gave no result", "of": {"calculation": "magnetocrystalline anisotropy", "settings": {"functional": "r2SCAN", "self-consistent": false}}, "method": {"name": "magnetocrystalline anisotropy, for the crystal as relaxed in r²SCAN", "program": "dft"}, "notes": ["The remaining notes are on the crystal's structure and ground state.", "r²SCAN puts the magnetic metals Cr, Fe and Co too low in energy beside many of their compounds, so one that has been made can seem unstable, most of all where that element is among its competing phases."], "caution": "The crystal's structure or ground state is in some doubt; see the notes after the results.", "structure": {"cell": {"a": 12.394}, "sites": [["Sc", "16e", 0.0999, 0.0999, 0.0999], ["Sc", "24f", 0.312, 0, 0], ["Sc", "24g", 0.5632, 0.25, 0.25], ["Co", "16e", 0.8922, 0.8922, 0.8922], ["Ag", "16e", 0.3326, 0.3326, 0.3326]], "relaxed_in": "r²SCAN", "starting_structure": "a calculated one from the Alexandria database"}, "ground_state": {"method": "r²SCAN", "program": "dft", "energy_above_hull_meV_per_atom": 13, "magnetic_order": "ferromagnetic", "kind_of_order_is_decided_in_this_method": false}, "notes_on_the_results": {"notes": ["No orbital moments are given, since the spins' response to spin–orbit coupling could not be solved. By its cubic symmetry the crystal has no anisotropy of second order.", "The remaining notes are on the crystal's structure and ground state.", "The magnetic order is undecided, since the lowest states are too close to rank with confidence. DFT often gives a metal weak moments that the real one lacks, so this one's may not be real."]}, "run_times": {"this_calculation": ["r²SCAN single point with force-theorem magnetic anisotropy, stopped by an error (24 atoms, 5×5×5 k-mesh, spin-polarised): 4.7 min on 16 vCPUs (Intel Xeon)."]}}